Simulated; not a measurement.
{"formula": "YSeF", "space_group": "P2_1/m", "property": "Bader charges", "method": {"name": "r²SCAN, with Bader's analysis of the density", "program": "our DFT code", "known_error": "In our tests on over 100 crystals, our DFT code's and VASP's mean charges of an element differed by 0.01 e in the median, and by about 0.3 e at most, in perchlorates, where our DFT code's match a calculation with all the electrons."}, "notes": ["Sites are numbered by element in the order of the structure's list, and are given only where an element's atoms differ by 0.05 e or more.", "A Bader charge is not an oxidation state: in a salt it's usually smaller, and in an alloy it also counts how the atoms share the space.", "Our own script averages the atoms' charges, and gives any maximum of the density on a bond between two like atoms of a non-metal or metalloid to those atoms.", "The remaining notes are on the crystal's structure and ground state.", "The gap in r²SCAN is typically 20 to 30% too narrow, by our tests."], "values": {"mean_charges_e": {"Y": 2.16, "Se": -1.33, "F": -0.83}, "charges_of_unlike_sites_e": {"Y1": 2.31, "Y2": 2.16, "Y3": 1.98, "Y4": 2.18}, "mean_basin_volumes_Å3": {"Y": 14.0, "Se": 36.6, "F": 13.6}}, "structure": {"cell": {"a": 9.982, "b": 4.086, "c": 13.033, "beta": 104.73}, "sites": [["Y", "2e", 0.0389, 0.25, 0.3799], ["Y", "2e", 0.377, 0.25, 0.8864], ["Y", "2e", 0.5443, 0.25, 0.3726], ["Y", "2e", 0.8831, 0.25, 0.8609], ["Se", "2e", 0.1602, 0.25, 0.9885], ["Se", "2e", 0.3289, 0.25, 0.4819], ["Se", "2e", 0.5868, 0.25, 0.7708], ["Se", "2e", 0.7579, 0.25, 0.2642], ["F", "2e", 0.0859, 0.25, 0.2062], ["F", "2e", 0.5503, 0.25, 0.0444], ["F", "2e", 0.9128, 0.25, 0.6935], ["F", "2e", 1.0189, 0.25, 0.5501]], "relaxed_in": "r²SCAN", "starting_structure": "a calculated one from the Materials Project"}, "ground_state": {"method": "r²SCAN", "program": "our DFT code", "energy_above_hull_meV_per_atom": 12, "magnetic_order": "none"}, "run_times": {"this_property": ["Our DFT code, r²SCAN single point with Bader charges (24 atoms, 72 k-points): 18 s on 16 vCPUs (AMD EPYC)."]}}